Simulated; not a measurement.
{"formula": "C8H20Cl2CoN4O4", "space_group": "P-1", "property": "effective masses", "method": {"name": "r²SCAN+rVV10 without spin–orbit coupling or phonons, as the bare bands' conductivity masses, averaged over each edge's carriers at 300 K", "program": "The DFT code and BoltzTraP2 26.3.1"}, "notes": ["A carrier's mass is the harmonic mean over directions.", "The distance to the next band is the least at one k-point, among the states within 0.1 eV of the edge.", "A density-of-states mass is that of one band with both spins which would hold as many carriers.", "The moments are held in their order, which a real crystal may have lost at 300 K. Another order, even of nearly the same energy, can halve or double a heavy mass.", "Values are capped at 50 mₑ. A heavier mass is only rough, and the interpolation's noise can make it far too light.", "Coordinates of k are in the reciprocal axes of the conventional cell.", "The remaining notes are on the crystal's structure and ground state.", "Without a U, the gap in r²SCAN+rVV10 of a compound with moments on an open d shell can be several times too narrow.", "r²SCAN+rVV10 can choose the wrong magnetic order, or give one to a crystal that really has none."], "caution": "Some of these results are doubtful; see the notes after them.", "values": {"electron_mass_mₑ": 33, "electron_masses_by_direction_mₑ": {"at 14° from c": 16, "at 15° from a": 46, "at 8° from the normal to the ac plane": "over 50"}, "electron_density_of_states_mass_mₑ": 10, "effective_density_of_conduction_states_at_300_K_per_cm3": 8.1e+20, "conduction_bottom_at": "zone-boundary point k = (0, 0.5, −0.5)", "distance_to_the_next_conduction_band_of_its_spin_eV": 1.39, "distance_to_the_conduction_bottom_of_the_other_spin_eV": 1.9, "hole_mass_mₑ": "over 50", "hole_masses_by_direction_mₑ": {"at 22° from c": 35, "at 5° from a": "over 50", "at 2° from the normal to the ac plane": "over 50"}, "hole_density_of_states_mass_mₑ": 14, "effective_density_of_valence_states_at_300_K_per_cm3": 1.4e+21, "valence_top_at": "zone-boundary point k = (0.5, 0, −0.5)", "distance_to_the_next_valence_band_of_its_spin_eV": 0.0, "distance_to_the_valence_top_of_the_other_spin_eV": 0.09}, "structure": {"cell": {"a": 7.487, "b": 7.462, "c": 8.617, "alpha": 100.62, "beta": 116.51, "gamma": 109.36}, "sites": [["N", "2i", 0.1352, 0.2311, 0.9159], ["N", "2i", 0.3339, 0.0398, 0.1834], ["H", "2i", 0.0964, 0.4093, 0.0661], ["H", "2i", 0.2205, 0.0749, 0.7754], ["H", "2i", 0.1772, 0.7527, 0.5651], ["H", "2i", 0.2102, 0.3149, 0.5957], ["H", "2i", 0.2195, 0.7227, 0.3779], ["H", "2i", 0.2913, 0.5168, 0.7981], ["H", "2i", 0.3178, 0.9745, 0.5385], ["H", "2i", 0.2631, 0.8068, -0.0033], ["H", "2i", 0.444, 0.2917, 0.3964], ["H", "2i", 0.4793, 0.4175, 0.8006], ["Co", "1a", 0, 0, 0], ["C", "2i", 0.2163, 0.2196, 0.8139], ["C", "2i", 0.3032, 0.3785, 0.7499], ["C", "2i", 0.2953, 0.8188, 0.5242], ["C", "2i", 0.4868, 0.1757, 0.3507], ["O", "2i", 0.1269, 0.4149, 0.9666], ["O", "2i", 0.3916, 0.8929, 0.1278], ["Cl", "2i", 0.0468, 0.2771, 0.2442]], "relaxed_in": "r²SCAN+rVV10", "starting_structure": "a measured one from the Crystallography Open Database"}, "ground_state": {"method": "r²SCAN+rVV10", "program": "dft", "energy_above_hull_meV_per_atom": 333, "magnetic_order": "ferromagnetic", "kind_of_order_is_decided_in_this_method": false}, "notes_on_the_results": {"notes": ["Electrons, whose edge lies at the zone-boundary point k = (0, 0.5, −0.5): 15.5 mₑ at 14° from c, 46.0 at 15° from a and 230 at 8° from the normal to the ac plane, with a harmonic mean of 33.1. Their density-of-states mass, that of one band with both spins which would hold as many carriers as all their valleys do, is 10.1 mₑ. At the edge's own wavevector, the next band of its spin lies 1.48 eV higher. Among the states within 0.1 eV of the edge, that vertical distance falls to about 1.39 eV. The other spin's edge lies about 1.90 eV higher.", "Holes, whose edge lies at the zone-boundary point k = (0.5, 0, −0.5): 34.8 mₑ at 22° from c, 82 at 5° from a and 330 at 2° from the normal to the ac plane, with a harmonic mean of 68. Their density-of-states mass, that of one band with both spins which would hold as many carriers as all their valleys do, is 14.5 mₑ. At the edge's own wavevector, the next band of its spin lies 0.05 eV lower. Among the states within 0.1 eV of the edge, that vertical distance falls to zero. The other spin's edge lies about 0.09 eV lower.", "HSE06 puts the valence top at zone-boundary point k = (0.5, 0, 0), so the holes' masses may differ from these.", "The gap of these bands, 1.70 eV, is well under HSE06's, 4.23, but HSE06 can overstate the gaps of such compounds, so either may be the nearer.", "The remaining notes are on the crystal's structure and ground state.", "Its volume ends 6% smaller than in the measured structure from which it began. The calculation leaves out thermal and zero-point expansion.", "The magnetic order is undecided, since the lowest states are too close to rank with confidence. The spins lie 7.5 Å or more apart and hardly couple, so they would be paramagnetic at all but the lowest temperatures.", "With one of its ions in another spin state, the crystal lies lower than in the state to which the values belong."], "on_the_method": {"known_error": "We have no test on magnets or on crystals of molecules or on bands as narrow as its electrons' and holes', whose masses depend strongly on the functional, and whose real carriers often hop as small polarons."}}, "run_times": {"this_property": ["r²SCAN+rVV10 single point with band energies, 4 runs (39 atoms, 144 k-points, spin-polarised): from 40 s (bands at 76 k-points) to 72 s (bands at 320 k-points) on 16 vCPUs (AMD EPYC), summing to 3.7 min.", "BoltzTraP2, band interpolation and Boltzmann transport (39 atoms, 4 bands, 130 irreducible k-points): 3 s on 4 vCPUs (AMD EPYC).", "Together these used 59 vCPU-minutes."]}}